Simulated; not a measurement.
{"material": "amorphous Be₂Y₂O₅ on GaN", "family": "amorphous insulators on GaN and silicon carbide", "design": {"channel": "GaN", "host": "Be", "guest": "Y", "share": 0.5, "nitrogen": 0}, "what": "one periodic stack of amorphous Be₂Y₂O₅ and GaN(0001), with two interfaces", "formula": "Be28Ga120Y28H18N120O79", "method": "Quenched from the melt with the learned potential PET-MAD, and partly relaxed in r²SCAN with the channel's inner planes held. The barriers use this stack's line-up, HSE06 edges for the channel, and dielectric-dependent PBE0 edges for the vibrating glass. The channel is two mirrored halves, whose backs are capped with hydrogen and face each other across a gap.", "check_against_measurements": {"summary": "Barriers for holes were compared with 18 photoemission values from three groups, mostly of simple oxides on GaN. A change of insulator within one group's values was 0.63 eV off, against 1.03 eV for predicting no change, but among the metal oxides alone it was hardly better than predicting no change. Barriers for electrons failed the same check (1.6 eV off, no better than no change), and oxynitrides, the interface's own dipole and the other properties are unchecked.", "properties": {"barrier for holes": {"bar": "missed, with an error in a change of 0.63 eV, where 0.5 was allowed and predicting no change gives 1.03", "least_change_taken_as_resolved": "0.65 eV"}}, "failed": {"barrier for electrons": "an error in a change of 1.63 eV, against a bar of 0.50 and 1.60 for predicting no change"}}, "known_limit": "Against 12 measured cases on GaN and SiC, ten of this method's conduction edges were within about 0.8 eV, as often high as low. MgO's was about 3 eV too low, and that of an oxide of Al and Ti 1.5 eV too high. So a change in the barrier for electrons between insulators was no better than predicting none.", "caveats": ["By our own rule, a cell is partly crystallised if its cations' strongest Bragg peak is over half a perfect crystal's. Glassy ones have 0.15 to 0.4 of it, and some lie between.", "The hybrid's gaps of these glasses can miss those of real films by about 2 eV either way. Silica's is 9.9 eV against a measured 8.9 (Afanas'ev and Stesmans, 2000), and MgO's barriers on GaN are 2.3 eV for holes and 0.1 for electrons, against a measured 1.2 and 2.8 (Supardan and colleagues, 2019)."], "quench_ps": 14.1, "partly_crystallised": false, "strongest_bragg_peak_of_the_cations": 0.217, "barriers_ev": {"electrons": 1.944, "holes": 1.48}, "r2scan_gap_at_one_k_point_ev": 2.123, "largest_force_left_ev_angstrom": 0.137, "structure_from_learned_potential": {"lattice_angstrom": [[9.567, 5.524, 0.0], [-9.567, 5.524, 0.0], [0.0, 0.0, 45.988]], "sites_fractional": [["Ga", 0.9999, 0.4994, 0.6095], ["Ga", 0.1665, 0.8348, 0.6093], ["Ga", 0.9963, 0.9917, 0.6124], ["Ga", 0.163, 0.3311, 0.6073], ["Ga", 0.328, 0.6602, 0.6066], ["Ga", 0.328, 0.1687, 0.6076], ["Ga", 0.4981, 0.4966, 0.6114], ["Ga", 0.6564, 0.8285, 0.6121], ["Ga", 0.4974, 0.9917, 0.6074], ["Ga", 0.6607, 0.3268, 0.6085], ["Ga", 0.8242, 0.6559, 0.6122], ["Ga", 0.8351, 0.1664, 0.6125], ["N", 0.1636, 0.6677, 0.5951], ["N", 0.3326, 0.0018, 0.5956], ["N", 0.156, 0.159, 0.5956], ["N", 0.3339, 0.4957, 0.5949], ["N", 0.4962, 0.8265, 0.5943], ["N", 0.4977, 0.3327, 0.5948], ["N", 0.6628, 0.6648, 0.5974], ["N", 0.8297, 0.9947, 0.5989], ["N", 0.6665, 0.1615, 0.5965], ["N", 0.8305, 0.4954, 0.5966], ["N", 0.9924, 0.8251, 0.5975], ["N", 0.9964, 0.3317, 0.5953], ["Ga", 0.1659, 0.6668, 0.5531], ["Ga", 0.3333, 0.0002, 0.5532], ["Ga", 0.1645, 0.165, 0.5533], ["Ga", 0.3344, 0.4994, 0.553], ["Ga", 0.5005, 0.8324, 0.5527], ["Ga", 0.5, 0.3341, 0.5531], ["Ga", 0.666, 0.6665, 0.5546], ["Ga", 0.8329, 0.9993, 0.5551], ["Ga", 0.6677, 0.1664, 0.5538], ["Ga", 0.8334, 0.5002, 0.5539], ["Ga", 0.9983, 0.8322, 0.5544], ["Ga", 0.9989, 0.3329, 0.5534], ["N", 0.0, 0.5, 0.5397], ["N", 0.1667, 0.8333, 0.5397], ["N", 0.0, 0.0, 0.5397], ["N", 0.1667, 0.3333, 0.5397], ["N", 0.3333, 0.6667, 0.5397], ["N", 0.3333, 0.1667, 0.5397], ["N", 0.5, 0.5, 0.5397], ["N", 0.6667, 0.8333, 0.5397], ["N", 0.5, 0.0, 0.5397], ["N", 0.6667, 0.3333, 0.5397], ["N", 0.8333, 0.6667, 0.5397], ["N", 0.8333, 0.1667, 0.5397], ["Ga", 0.0, 0.5, 0.4972], ["Ga", 0.1667, 0.8333, 0.4972], ["Ga", 0.0, 0.0, 0.4972], ["Ga", 0.1667, 0.3333, 0.4972], ["Ga", 0.3333, 0.6667, 0.4972], ["Ga", 0.3333, 0.1667, 0.4972], ["Ga", 0.5, 0.5, 0.4972], ["Ga", 0.6667, 0.8333, 0.4972], ["Ga", 0.5, 0.0, 0.4972], ["Ga", 0.6667, 0.3333, 0.4972], ["Ga", 0.8333, 0.6667, 0.4972], ["Ga", 0.8333, 0.1667, 0.4972], ["N", 0.1667, 0.6667, 0.4832], ["N", 0.3333, 1.0, 0.4832], ["N", 0.1667, 0.1667, 0.4832], ["N", 0.3333, 0.5, 0.4832], ["N", 0.5, 0.8333, 0.4832], ["N", 0.5, 0.3333, 0.4832], ["N", 0.6667, 0.6667, 0.4832], ["N", 0.8333, 1.0, 0.4832], ["N", 0.6667, 0.1667, 0.4832], ["N", 0.8333, 0.5, 0.4832], ["N", 0.0, 0.8333, 0.4832], ["N", 1.0, 0.3333, 0.4832], ["Ga", 0.1667, 0.6667, 0.4407], ["Ga", 0.3333, 1.0, 0.4407], ["Ga", 0.1667, 0.1667, 0.4407], ["Ga", 0.3333, 0.5, 0.4407], ["Ga", 0.5, 0.8333, 0.4407], ["Ga", 0.5, 0.3333, 0.4407], ["Ga", 0.6667, 0.6667, 0.4407], ["Ga", 0.8333, 1.0, 0.4407], ["Ga", 0.6667, 0.1667, 0.4407], ["Ga", 0.8333, 0.5, 0.4407], ["Ga", 0.0, 0.8333, 0.4407], ["Ga", 1.0, 0.3333, 0.4407], ["N", 0.0, 0.5, 0.4268], ["N", 0.1667, 0.8333, 0.4268], ["N", 0.0, 0.0, 0.4268], ["N", 0.1667, 0.3333, 0.4268], ["N", 0.3333, 0.6667, 0.4268], ["N", 0.3333, 0.1667, 0.4268], ["N", 0.5, 0.5, 0.4268], ["N", 0.6667, 0.8333, 0.4268], ["N", 0.5, 0.0, 0.4268], ["N", 0.6667, 0.3333, 0.4268], ["N", 0.8333, 0.6667, 0.4268], ["N", 0.8333, 0.1667, 0.4268], ["Ga", 0.0, 0.5, 0.3842], ["Ga", 0.1667, 0.8333, 0.3842], ["Ga", 0.0, 0.0, 0.3842], ["Ga", 0.1667, 0.3333, 0.3842], ["Ga", 0.3333, 0.6667, 0.3842], ["Ga", 0.3333, 0.1667, 0.3842], ["Ga", 0.5, 0.5, 0.3842], ["Ga", 0.6667, 0.8333, 0.3842], ["Ga", 0.5, 0.0, 0.3842], ["Ga", 0.6667, 0.3333, 0.3842], ["Ga", 0.8333, 0.6667, 0.3842], ["Ga", 0.8333, 0.1667, 0.3842], ["N", 0.1667, 0.6667, 0.3703], ["N", 0.3333, 1.0, 0.3703], ["N", 0.1667, 0.1667, 0.3703], ["N", 0.3333, 0.5, 0.3703], ["N", 0.5, 0.8333, 0.3703], ["N", 0.5, 0.3333, 0.3703], ["N", 0.6667, 0.6667, 0.3703], ["N", 0.8333, 1.0, 0.3703], ["N", 0.6667, 0.1667, 0.3703], ["N", 0.8333, 0.5, 0.3703], ["N", 0.0, 0.8333, 0.3703], ["N", 1.0, 0.3333, 0.3703], ["H", 0.3333, 1.0, 0.3481], ["H", 0.1667, 0.1667, 0.3481], ["H", 0.3333, 0.5, 0.3481], ["H", 0.5, 0.8333, 0.3481], ["H", 0.6667, 0.6667, 0.3481], ["H", 0.6667, 0.1667, 0.3481], ["H", 0.8333, 0.5, 0.3481], ["H", 0.0, 0.8333, 0.3481], ["H", 1.0, 0.3333, 0.3481], ["Ga", 0.0022, 0.5014, 0.9998], ["Ga", 0.1695, 0.8308, 0.0011], ["Ga", 0.9991, 0.0018, 0.9997], ["Ga", 0.1687, 0.3358, 0.0014], ["Ga", 0.3347, 0.6642, 0.0023], ["Ga", 0.336, 0.1635, 0.0], ["Ga", 0.509, 0.5052, 0.9996], ["Ga", 0.6719, 0.8366, 0.0004], ["Ga", 0.4975, 0.9922, 0.9993], ["Ga", 0.6685, 0.3326, 0.9985], ["Ga", 0.8409, 0.668, 0.9984], ["Ga", 0.8346, 0.1672, 0.9996], ["N", 0.1679, 0.6653, 0.0153], ["N", 0.3349, 0.9983, 0.0143], ["N", 0.169, 0.167, 0.0133], ["N", 0.3384, 0.4986, 0.0143], ["N", 0.5032, 0.8317, 0.0147], ["N", 0.5016, 0.3334, 0.0132], ["N", 0.6751, 0.6702, 0.0134], ["N", 0.8363, 0.0039, 0.0147], ["N", 0.6654, 0.1628, 0.0123], ["N", 0.8336, 0.4981, 0.0137], ["N", 0.0039, 0.8366, 0.0134], ["N", 0.0001, 0.3339, 0.0139], ["Ga", 0.1664, 0.6663, 0.057], ["Ga", 0.3337, 0.9998, 0.0565], ["Ga", 0.167, 0.1663, 0.0562], ["Ga", 0.3345, 0.4998, 0.0567], ["Ga", 0.5009, 0.8338, 0.0567], ["Ga", 0.5005, 0.3335, 0.0559], ["Ga", 0.6683, 0.6673, 0.056], ["Ga", 0.8338, 0.0007, 0.0566], ["Ga", 0.6665, 0.1662, 0.0556], ["Ga", 0.8332, 0.4998, 0.056], ["Ga", 0.0001, 0.8335, 0.0561], ["Ga", 0.9996, 0.3336, 0.0564], ["N", 0.0, 0.5, 0.0704], ["N", 0.1667, 0.8333, 0.0704], ["N", 0.0, 0.0, 0.0704], ["N", 0.1667, 0.3333, 0.0704], ["N", 0.3333, 0.6667, 0.0704], ["N", 0.3333, 0.1667, 0.0704], ["N", 0.5, 0.5, 0.0704], ["N", 0.6667, 0.8333, 0.0704], ["N", 0.5, 0.0, 0.0704], ["N", 0.6667, 0.3333, 0.0704], ["N", 0.8333, 0.6667, 0.0704], ["N", 0.8333, 0.1667, 0.0704], ["Ga", 0.0, 0.5, 0.113], ["Ga", 0.1667, 0.8333, 0.113], ["Ga", 0.0, 0.0, 0.113], ["Ga", 0.1667, 0.3333, 0.113], ["Ga", 0.3333, 0.6667, 0.113], ["Ga", 0.3333, 0.1667, 0.113], ["Ga", 0.5, 0.5, 0.113], ["Ga", 0.6667, 0.8333, 0.113], ["Ga", 0.5, 0.0, 0.113], ["Ga", 0.6667, 0.3333, 0.113], ["Ga", 0.8333, 0.6667, 0.113], ["Ga", 0.8333, 0.1667, 0.113], ["N", 0.1667, 0.6667, 0.1269], ["N", 0.3333, 1.0, 0.1269], ["N", 0.1667, 0.1667, 0.1269], ["N", 0.3333, 0.5, 0.1269], ["N", 0.5, 0.8333, 0.1269], ["N", 0.5, 0.3333, 0.1269], ["N", 0.6667, 0.6667, 0.1269], ["N", 0.8333, 1.0, 0.1269], ["N", 0.6667, 0.1667, 0.1269], ["N", 0.8333, 0.5, 0.1269], ["N", 0.0, 0.8333, 0.1269], ["N", 1.0, 0.3333, 0.1269], ["Ga", 0.1667, 0.6667, 0.1694], ["Ga", 0.3333, 1.0, 0.1694], ["Ga", 0.1667, 0.1667, 0.1694], ["Ga", 0.3333, 0.5, 0.1694], ["Ga", 0.5, 0.8333, 0.1694], ["Ga", 0.5, 0.3333, 0.1694], ["Ga", 0.6667, 0.6667, 0.1694], ["Ga", 0.8333, 1.0, 0.1694], ["Ga", 0.6667, 0.1667, 0.1694], ["Ga", 0.8333, 0.5, 0.1694], ["Ga", 0.0, 0.8333, 0.1694], ["Ga", 1.0, 0.3333, 0.1694], ["N", 0.0, 0.5, 0.1833], ["N", 0.1667, 0.8333, 0.1833], ["N", 0.0, 0.0, 0.1833], ["N", 0.1667, 0.3333, 0.1833], ["N", 0.3333, 0.6667, 0.1833], ["N", 0.3333, 0.1667, 0.1833], ["N", 0.5, 0.5, 0.1833], ["N", 0.6667, 0.8333, 0.1833], ["N", 0.5, 0.0, 0.1833], ["N", 0.6667, 0.3333, 0.1833], ["N", 0.8333, 0.6667, 0.1833], ["N", 0.8333, 0.1667, 0.1833], ["Ga", 0.0, 0.5, 0.2259], ["Ga", 0.1667, 0.8333, 0.2259], ["Ga", 0.0, 0.0, 0.2259], ["Ga", 0.1667, 0.3333, 0.2259], ["Ga", 0.3333, 0.6667, 0.2259], ["Ga", 0.3333, 0.1667, 0.2259], ["Ga", 0.5, 0.5, 0.2259], ["Ga", 0.6667, 0.8333, 0.2259], ["Ga", 0.5, 0.0, 0.2259], ["Ga", 0.6667, 0.3333, 0.2259], ["Ga", 0.8333, 0.6667, 0.2259], ["Ga", 0.8333, 0.1667, 0.2259], ["N", 0.1667, 0.6667, 0.2398], ["N", 0.3333, 1.0, 0.2398], ["N", 0.1667, 0.1667, 0.2398], ["N", 0.3333, 0.5, 0.2398], ["N", 0.5, 0.8333, 0.2398], ["N", 0.5, 0.3333, 0.2398], ["N", 0.6667, 0.6667, 0.2398], ["N", 0.8333, 1.0, 0.2398], ["N", 0.6667, 0.1667, 0.2398], ["N", 0.8333, 0.5, 0.2398], ["N", 0.0, 0.8333, 0.2398], ["N", 1.0, 0.3333, 0.2398], ["H", 0.3333, 1.0, 0.262], ["H", 0.1667, 0.1667, 0.262], ["H", 0.3333, 0.5, 0.262], ["H", 0.5, 0.8333, 0.262], ["H", 0.6667, 0.6667, 0.262], ["H", 0.6667, 0.1667, 0.262], ["H", 0.8333, 0.5, 0.262], ["H", 0.0, 0.8333, 0.262], ["H", 1.0, 0.3333, 0.262], ["Be", 0.7051, 0.0142, 0.889], ["Y", 0.0362, 0.178, 0.6818], ["O", 0.3201, 0.7628, 0.9175], ["Y", 0.0513, 0.9384, 0.8073], ["Y", 0.9189, 0.0943, 0.7481], ["Y", 0.3479, 0.3431, 0.9375], ["Be", 0.2937, 0.4732, 0.8314], ["Be", 0.3249, 0.8136, 0.9501], ["O", 0.402, 0.7936, 0.6917], ["Be", 0.7656, 0.3084, 0.8779], ["Be", 0.1107, 0.6044, 0.7893], ["O", 0.0047, 0.914, 0.8967], ["Y", 0.1267, 0.8312, 0.8712], ["Be", 0.4513, 0.8013, 0.658], ["Y", 0.3651, 0.1993, 0.8725], ["O", 0.1082, 0.8769, 0.7013], ["O", 0.7738, 0.3162, 0.8429], ["O", 0.0296, 0.5054, 0.6494], ["O", 0.9366, 0.2673, 0.7112], ["O", 0.2179, 0.9035, 0.8224], ["O", 0.6225, 0.1552, 0.6981], ["Y", 0.829, 0.3342, 0.6791], ["Y", 0.0829, 0.461, 0.7361], ["Be", 0.1675, 0.4885, 0.6574], ["Be", 0.6455, 0.4627, 0.6625], ["O", 0.6151, 0.8132, 0.6524], ["O", 0.8918, 0.9374, 0.7796], ["O", 0.6099, 0.6767, 0.8455], ["Be", 0.1973, 0.6308, 0.8505], ["O", 0.6669, 0.669, 0.9087], ["Y", 0.1393, 0.9772, 0.9354], ["O", 0.406, 0.3299, 0.7424], ["Y", 0.1673, 0.7063, 0.6818], ["O", 0.0021, 0.2921, 0.9146], ["O", 0.2065, 0.1795, 0.9077], ["O", 0.1736, 0.859, 0.6494], ["O", 0.0197, 0.525, 0.9602], ["O", 0.8615, 0.1664, 0.9585], ["Be", 0.1845, 0.212, 0.8267], ["O", 0.7213, 0.1757, 0.8989], ["Be", 0.817, 0.5645, 0.7081], ["O", 0.9563, 0.5606, 0.7101], ["O", 0.0405, 0.5904, 0.8616], ["O", 0.0681, 0.3031, 0.7675], ["O", 0.3488, 0.1205, 0.7096], ["Be", 0.3834, 0.8693, 0.8922], ["Be", 0.2954, 0.8161, 0.8231], ["O", 0.1951, 0.6555, 0.8163], ["O", 0.2924, 0.329, 0.6915], ["Y", 0.288, 0.3671, 0.7749], ["O", 0.2934, 0.5662, 0.8577], ["Be", 0.0152, 0.6622, 0.9487], ["O", 0.1581, 0.666, 0.7586], ["Y", 0.0249, 0.7511, 0.7459], ["O", 0.6417, 0.3201, 0.6486], ["Be", 0.6831, 0.6951, 0.7343], ["O", 0.6459, 0.4581, 0.8307], ["O", 0.5026, 0.3143, 0.9092], ["Y", 0.7042, 0.5126, 0.93], ["O", 0.3213, 0.5444, 0.7428], ["O", 0.8387, 0.989, 0.703], ["O", 0.3977, 0.4138, 0.8553], ["O", 0.3142, 0.8027, 0.8598], ["O", 0.6912, 0.8656, 0.9609], ["Y", 0.9307, 0.2885, 0.8091], ["O", 0.9585, 0.479, 0.7915], ["O", 0.184, 0.3557, 0.647], ["O", 0.8146, 0.6917, 0.7214], ["O", 0.3345, 0.9996, 0.8977], ["Be", 0.3566, 0.4996, 0.8772], ["O", 0.035, 0.6658, 0.9134], ["O", 0.4611, 0.9607, 0.9595], ["O", 0.5455, 0.8949, 0.8912], ["Be", 0.7986, 0.7764, 0.7794], ["Y", 0.5245, 0.7256, 0.9306], ["O", 0.318, 0.1875, 0.6473], ["Y", 0.7844, 0.797, 0.6786], ["O", 0.7919, 0.1426, 0.7793], ["Be", 0.0992, 0.9174, 0.6687], ["O", 0.3154, 0.6503, 0.6467], ["Be", 0.5511, 0.5176, 0.8412], ["O", 0.3849, 0.5471, 0.8036], ["Be", 0.9537, 0.5574, 0.8901], ["Be", 0.8321, 0.9893, 0.9483], ["O", 0.4845, 0.1813, 0.836], ["Be", 0.8375, 0.179, 0.9211], ["Y", 0.3923, 0.561, 0.698], ["O", 0.3356, 0.6738, 0.9626], ["Y", 0.5516, 0.2645, 0.7307], ["Y", 0.619, 0.9517, 0.704], ["O", 0.4456, 0.8753, 0.8068], ["O", 0.4927, 0.4656, 0.6523], ["Y", 0.7916, 0.7969, 0.8743], ["O", 0.1825, 0.9578, 0.7589], ["O", 0.477, 0.9528, 0.6467], ["O", 0.1455, 0.3273, 0.8262], ["O", 0.982, 0.006, 0.9591], ["Be", 0.1903, 0.0175, 0.7257], ["O", 0.1716, 0.8123, 0.96], ["O", 0.5617, 0.1542, 0.7676], ["Y", 0.3802, 0.0714, 0.7956], ["O", 0.9377, 0.7739, 0.8444], ["Y", 0.4449, 0.1095, 0.6682], ["O", 0.2436, 0.1744, 0.8], ["O", 0.683, 0.4384, 0.6969], ["O", 0.6046, 0.7189, 0.7095], ["O", 0.6588, 0.3233, 0.9586], ["Y", 0.524, 0.814, 0.846], ["Be", 0.6428, 0.0726, 0.768], ["O", 0.1624, 0.3459, 0.9605], ["O", 0.8983, 0.7133, 0.7863], ["Y", 0.457, 0.7255, 0.7717], ["Y", 0.0157, 0.1208, 0.8861], ["O", 0.0007, 0.9701, 0.6546], ["O", 0.8768, 0.6643, 0.9591], ["O", 0.1262, 0.1251, 0.7237], ["O", 0.7811, 0.6199, 0.6519], ["O", 0.5259, 0.5226, 0.9593], ["O", 0.771, 0.9827, 0.8599], ["O", 0.6513, 0.7032, 0.766], ["O", 0.802, 0.4473, 0.8932], ["O", 0.175, 0.5119, 0.6917], ["Y", 0.8727, 0.5669, 0.8249], ["Be", 0.2932, 0.238, 0.7173], ["Y", 0.5254, 0.1454, 0.9314], ["Y", 0.1702, 0.5418, 0.9276], ["O", 0.594, 0.9374, 0.7495], ["Be", 0.3354, 0.331, 0.6595], ["Be", 0.6286, 0.31, 0.8352], ["O", 0.8163, 0.0207, 0.9143], ["O", 0.3494, 0.5114, 0.9101], ["Be", 0.017, 0.2619, 0.9475], ["O", 0.8638, 0.1884, 0.6519], ["O", 0.1328, 0.095, 0.8493], ["O", 0.3299, 0.1492, 0.9593]]}, "structure_after_r2scan": {"lattice_angstrom": [[9.567, 5.524, 0.0], [-9.567, 5.524, 0.0], [0.0, 0.0, 45.988]], "sites_fractional": [["Ga", 0.9962, 0.4967, 0.6096], ["Ga", 0.1634, 0.8338, 0.6097], ["Ga", 0.991, 0.9889, 0.6127], ["Ga", 0.1605, 0.3276, 0.6098], ["Ga", 0.3234, 0.6563, 0.6076], ["Ga", 0.3253, 0.1684, 0.6084], ["Ga", 0.4953, 0.4945, 0.6115], ["Ga", 0.6515, 0.8254, 0.6127], ["Ga", 0.4941, 0.9888, 0.6076], ["Ga", 0.6566, 0.3239, 0.6084], ["Ga", 0.8209, 0.6534, 0.6128], ["Ga", 0.8316, 0.1639, 0.6126], ["N", 0.1608, 0.6662, 0.5956], ["N", 0.3299, 0.0011, 0.5961], ["N", 0.1526, 0.1571, 0.5964], ["N", 0.3294, 0.4921, 0.5958], ["N", 0.4917, 0.8226, 0.5946], ["N", 0.4944, 0.3309, 0.5948], ["N", 0.6605, 0.6634, 0.5977], ["N", 0.8251, 0.992, 0.599], ["N", 0.6633, 0.1588, 0.5965], ["N", 0.8272, 0.4932, 0.5967], ["N", 0.9895, 0.8234, 0.5977], ["N", 0.9956, 0.3297, 0.596], ["Ga", 0.1658, 0.6669, 0.5533], ["Ga", 0.333, 0.0005, 0.5535], ["Ga", 0.164, 0.1653, 0.5538], ["Ga", 0.3336, 0.4986, 0.5535], ["Ga", 0.4999, 0.8318, 0.5529], ["Ga", 0.4995, 0.3338, 0.5531], ["Ga", 0.6659, 0.6665, 0.5548], ["Ga", 0.8322, 0.9989, 0.5552], ["Ga", 0.6673, 0.166, 0.5538], ["Ga", 0.833, 0.5001, 0.554], ["Ga", 0.9978, 0.8319, 0.5545], ["Ga", 0.9993, 0.3326, 0.5538], ["N", 0.0, 0.5, 0.5397], ["N", 0.1667, 0.8333, 0.5397], ["N", 0.0, 0.0, 0.5397], ["N", 0.1667, 0.3333, 0.5397], ["N", 0.3333, 0.6667, 0.5397], ["N", 0.3333, 0.1667, 0.5397], ["N", 0.5, 0.5, 0.5397], ["N", 0.6667, 0.8333, 0.5397], ["N", 0.5, 0.0, 0.5397], ["N", 0.6667, 0.3333, 0.5397], ["N", 0.8333, 0.6667, 0.5397], ["N", 0.8333, 0.1667, 0.5397], ["Ga", 0.0, 0.5, 0.4972], ["Ga", 0.1667, 0.8333, 0.4972], ["Ga", 0.0, 0.0, 0.4972], ["Ga", 0.1667, 0.3333, 0.4972], ["Ga", 0.3333, 0.6667, 0.4972], ["Ga", 0.3333, 0.1667, 0.4972], ["Ga", 0.5, 0.5, 0.4972], ["Ga", 0.6667, 0.8333, 0.4972], ["Ga", 0.5, 0.0, 0.4972], ["Ga", 0.6667, 0.3333, 0.4972], ["Ga", 0.8333, 0.6667, 0.4972], ["Ga", 0.8333, 0.1667, 0.4972], ["N", 0.1667, 0.6667, 0.4832], ["N", 0.3333, 1.0, 0.4832], ["N", 0.1667, 0.1667, 0.4832], ["N", 0.3333, 0.5, 0.4832], ["N", 0.5, 0.8333, 0.4832], ["N", 0.5, 0.3333, 0.4832], ["N", 0.6667, 0.6667, 0.4832], ["N", 0.8333, 1.0, 0.4832], ["N", 0.6667, 0.1667, 0.4832], ["N", 0.8333, 0.5, 0.4832], ["N", 0.0, 0.8333, 0.4832], ["N", 1.0, 0.3333, 0.4832], ["Ga", 0.1667, 0.6667, 0.4407], ["Ga", 0.3333, 1.0, 0.4407], ["Ga", 0.1667, 0.1667, 0.4407], ["Ga", 0.3333, 0.5, 0.4407], ["Ga", 0.5, 0.8333, 0.4407], ["Ga", 0.5, 0.3333, 0.4407], ["Ga", 0.6667, 0.6667, 0.4407], ["Ga", 0.8333, 1.0, 0.4407], ["Ga", 0.6667, 0.1667, 0.4407], ["Ga", 0.8333, 0.5, 0.4407], ["Ga", 0.0, 0.8333, 0.4407], ["Ga", 1.0, 0.3333, 0.4407], ["N", 0.0, 0.5, 0.4268], ["N", 0.1667, 0.8333, 0.4268], ["N", 0.0, 0.0, 0.4268], ["N", 0.1667, 0.3333, 0.4268], ["N", 0.3333, 0.6667, 0.4268], ["N", 0.3333, 0.1667, 0.4268], ["N", 0.5, 0.5, 0.4268], ["N", 0.6667, 0.8333, 0.4268], ["N", 0.5, 0.0, 0.4268], ["N", 0.6667, 0.3333, 0.4268], ["N", 0.8333, 0.6667, 0.4268], ["N", 0.8333, 0.1667, 0.4268], ["Ga", 0.0, 0.5, 0.3842], ["Ga", 0.1667, 0.8333, 0.3842], ["Ga", 0.0, 0.0, 0.3842], ["Ga", 0.1667, 0.3333, 0.3842], ["Ga", 0.3333, 0.6667, 0.3842], ["Ga", 0.3333, 0.1667, 0.3842], ["Ga", 0.5, 0.5, 0.3842], ["Ga", 0.6667, 0.8333, 0.3842], ["Ga", 0.5, 0.0, 0.3842], ["Ga", 0.6667, 0.3333, 0.3842], ["Ga", 0.8333, 0.6667, 0.3842], ["Ga", 0.8333, 0.1667, 0.3842], ["N", 0.1667, 0.6667, 0.3703], ["N", 0.3333, 1.0, 0.3703], ["N", 0.1667, 0.1667, 0.3703], ["N", 0.3333, 0.5, 0.3703], ["N", 0.5, 0.8333, 0.3703], ["N", 0.5, 0.3333, 0.3703], ["N", 0.6667, 0.6667, 0.3703], ["N", 0.8333, 1.0, 0.3703], ["N", 0.6667, 0.1667, 0.3703], ["N", 0.8333, 0.5, 0.3703], ["N", 0.0, 0.8333, 0.3703], ["N", 1.0, 0.3333, 0.3703], ["H", 0.3333, 1.0, 0.3481], ["H", 0.1667, 0.1667, 0.3481], ["H", 0.3333, 0.5, 0.3481], ["H", 0.5, 0.8333, 0.3481], ["H", 0.6667, 0.6667, 0.3481], ["H", 0.6667, 0.1667, 0.3481], ["H", 0.8333, 0.5, 0.3481], ["H", 0.0, 0.8333, 0.3481], ["H", 1.0, 0.3333, 0.3481], ["Ga", 0.0071, 0.5077, 0.9995], ["Ga", 0.1748, 0.8374, 0.0006], ["Ga", 0.0031, 0.0069, 0.9995], ["Ga", 0.1732, 0.3412, 0.002], ["Ga", 0.3385, 0.6709, 0.0012], ["Ga", 0.3396, 0.1691, 0.9997], ["Ga", 0.5145, 0.5127, 0.9995], ["Ga", 0.6767, 0.8434, 0.9998], ["Ga", 0.5025, 0.9992, 0.9993], ["Ga", 0.6726, 0.3393, 0.9982], ["Ga", 0.8461, 0.6738, 0.9983], ["Ga", 0.8397, 0.1739, 0.9999], ["N", 0.1726, 0.6715, 0.0151], ["N", 0.3395, 0.0044, 0.0143], ["N", 0.1727, 0.1717, 0.0134], ["N", 0.3433, 0.5061, 0.014], ["N", 0.5074, 0.8372, 0.0143], ["N", 0.5053, 0.3393, 0.013], ["N", 0.6805, 0.6773, 0.0132], ["N", 0.8406, 0.0095, 0.0145], ["N", 0.6701, 0.1695, 0.0123], ["N", 0.8381, 0.5037, 0.0135], ["N", 0.0087, 0.842, 0.0133], ["N", 0.0047, 0.34, 0.0141], ["Ga", 0.1671, 0.6671, 0.0568], ["Ga", 0.334, 0.0004, 0.0564], ["Ga", 0.1673, 0.1667, 0.0561], ["Ga", 0.3353, 0.5012, 0.0565], ["Ga", 0.5012, 0.8342, 0.0564], ["Ga", 0.5008, 0.3342, 0.0557], ["Ga", 0.6691, 0.6684, 0.0559], ["Ga", 0.8343, 0.0012, 0.0565], ["Ga", 0.6669, 0.1671, 0.0556], ["Ga", 0.8337, 0.5004, 0.0558], ["Ga", 0.0008, 0.8342, 0.0559], ["Ga", 0.0001, 0.3344, 0.0565], ["N", 0.0, 0.5, 0.0704], ["N", 0.1667, 0.8333, 0.0704], ["N", 0.0, 0.0, 0.0704], ["N", 0.1667, 0.3333, 0.0704], ["N", 0.3333, 0.6667, 0.0704], ["N", 0.3333, 0.1667, 0.0704], ["N", 0.5, 0.5, 0.0704], ["N", 0.6667, 0.8333, 0.0704], ["N", 0.5, 0.0, 0.0704], ["N", 0.6667, 0.3333, 0.0704], ["N", 0.8333, 0.6667, 0.0704], ["N", 0.8333, 0.1667, 0.0704], ["Ga", 0.0, 0.5, 0.113], ["Ga", 0.1667, 0.8333, 0.113], ["Ga", 0.0, 0.0, 0.113], ["Ga", 0.1667, 0.3333, 0.113], ["Ga", 0.3333, 0.6667, 0.113], ["Ga", 0.3333, 0.1667, 0.113], ["Ga", 0.5, 0.5, 0.113], ["Ga", 0.6667, 0.8333, 0.113], ["Ga", 0.5, 0.0, 0.113], ["Ga", 0.6667, 0.3333, 0.113], ["Ga", 0.8333, 0.6667, 0.113], ["Ga", 0.8333, 0.1667, 0.113], ["N", 0.1667, 0.6667, 0.1269], ["N", 0.3333, 1.0, 0.1269], ["N", 0.1667, 0.1667, 0.1269], ["N", 0.3333, 0.5, 0.1269], ["N", 0.5, 0.8333, 0.1269], ["N", 0.5, 0.3333, 0.1269], ["N", 0.6667, 0.6667, 0.1269], ["N", 0.8333, 1.0, 0.1269], ["N", 0.6667, 0.1667, 0.1269], ["N", 0.8333, 0.5, 0.1269], ["N", 0.0, 0.8333, 0.1269], ["N", 1.0, 0.3333, 0.1269], ["Ga", 0.1667, 0.6667, 0.1694], ["Ga", 0.3333, 1.0, 0.1694], ["Ga", 0.1667, 0.1667, 0.1694], ["Ga", 0.3333, 0.5, 0.1694], ["Ga", 0.5, 0.8333, 0.1694], ["Ga", 0.5, 0.3333, 0.1694], ["Ga", 0.6667, 0.6667, 0.1694], ["Ga", 0.8333, 1.0, 0.1694], ["Ga", 0.6667, 0.1667, 0.1694], ["Ga", 0.8333, 0.5, 0.1694], ["Ga", 0.0, 0.8333, 0.1694], ["Ga", 1.0, 0.3333, 0.1694], ["N", 0.0, 0.5, 0.1833], ["N", 0.1667, 0.8333, 0.1833], ["N", 0.0, 0.0, 0.1833], ["N", 0.1667, 0.3333, 0.1833], ["N", 0.3333, 0.6667, 0.1833], ["N", 0.3333, 0.1667, 0.1833], ["N", 0.5, 0.5, 0.1833], ["N", 0.6667, 0.8333, 0.1833], ["N", 0.5, 0.0, 0.1833], ["N", 0.6667, 0.3333, 0.1833], ["N", 0.8333, 0.6667, 0.1833], ["N", 0.8333, 0.1667, 0.1833], ["Ga", 0.0, 0.5, 0.2259], ["Ga", 0.1667, 0.8333, 0.2259], ["Ga", 0.0, 0.0, 0.2259], ["Ga", 0.1667, 0.3333, 0.2259], ["Ga", 0.3333, 0.6667, 0.2259], ["Ga", 0.3333, 0.1667, 0.2259], ["Ga", 0.5, 0.5, 0.2259], ["Ga", 0.6667, 0.8333, 0.2259], ["Ga", 0.5, 0.0, 0.2259], ["Ga", 0.6667, 0.3333, 0.2259], ["Ga", 0.8333, 0.6667, 0.2259], ["Ga", 0.8333, 0.1667, 0.2259], ["N", 0.1667, 0.6667, 0.2398], ["N", 0.3333, 1.0, 0.2398], ["N", 0.1667, 0.1667, 0.2398], ["N", 0.3333, 0.5, 0.2398], ["N", 0.5, 0.8333, 0.2398], ["N", 0.5, 0.3333, 0.2398], ["N", 0.6667, 0.6667, 0.2398], ["N", 0.8333, 1.0, 0.2398], ["N", 0.6667, 0.1667, 0.2398], ["N", 0.8333, 0.5, 0.2398], ["N", 0.0, 0.8333, 0.2398], ["N", 1.0, 0.3333, 0.2398], ["H", 0.3333, 1.0, 0.262], ["H", 0.1667, 0.1667, 0.262], ["H", 0.3333, 0.5, 0.262], ["H", 0.5, 0.8333, 0.262], ["H", 0.6667, 0.6667, 0.262], ["H", 0.6667, 0.1667, 0.262], ["H", 0.8333, 0.5, 0.262], ["H", 0.0, 0.8333, 0.262], ["H", 1.0, 0.3333, 0.262], ["Be", 0.7249, 0.0507, 0.8892], ["Y", 0.005, 0.159, 0.6847], ["O", 0.3472, 0.7896, 0.9154], ["Y", 0.0303, 0.9196, 0.8025], ["Y", 0.8485, 0.0674, 0.7538], ["Y", 0.3547, 0.3587, 0.9381], ["Be", 0.2596, 0.4435, 0.8367], ["Be", 0.3378, 0.8316, 0.9489], ["O", 0.3829, 0.7879, 0.6922], ["Be", 0.768, 0.3335, 0.8793], ["Be", 0.1023, 0.5977, 0.7923], ["O", 0.0052, 0.9296, 0.8956], ["Y", 0.1492, 0.8765, 0.8657], ["Be", 0.4373, 0.7938, 0.6584], ["Y", 0.3774, 0.2282, 0.8727], ["O", 0.0806, 0.8652, 0.701], ["O", 0.7507, 0.3214, 0.8449], ["O", 0.02, 0.4986, 0.6497], ["O", 0.9056, 0.2531, 0.7128], ["O", 0.2179, 0.9075, 0.8171], ["O", 0.6054, 0.143, 0.6975], ["Y", 0.8112, 0.3252, 0.6786], ["Y", 0.0534, 0.445, 0.7368], ["Be", 0.1524, 0.4758, 0.6587], ["Be", 0.6347, 0.4546, 0.6622], ["O", 0.6036, 0.8058, 0.6531], ["O", 0.8548, 0.9098, 0.7793], ["O", 0.602, 0.7184, 0.8393], ["Be", 0.2101, 0.6528, 0.8487], ["O", 0.674, 0.6866, 0.9062], ["Y", 0.1419, 0.9869, 0.9336], ["O", 0.3788, 0.2712, 0.7513], ["Y", 0.1495, 0.6952, 0.6814], ["O", 0.0141, 0.3138, 0.9156], ["O", 0.2164, 0.1984, 0.908], ["O", 0.1665, 0.8578, 0.65], ["O", 0.0306, 0.5365, 0.9601], ["O", 0.873, 0.1822, 0.9589], ["Be", 0.1568, 0.1857, 0.8293], ["O", 0.7359, 0.2052, 0.9006], ["Be", 0.7959, 0.5519, 0.7077], ["O", 0.9365, 0.5493, 0.7099], ["O", 0.0566, 0.6363, 0.8591], ["O", 0.0104, 0.2782, 0.7715], ["O", 0.3317, 0.1014, 0.71], ["Be", 0.4042, 0.8852, 0.8877], ["Be", 0.3112, 0.8341, 0.8188], ["O", 0.2282, 0.669, 0.8126], ["O", 0.3313, 0.3426, 0.6958], ["Y", 0.2343, 0.3254, 0.7709], ["O", 0.2427, 0.5415, 0.8611], ["Be", 0.025, 0.6739, 0.9487], ["O", 0.1175, 0.6406, 0.7599], ["Y", 0.9978, 0.7342, 0.7449], ["O", 0.6336, 0.3136, 0.6482], ["Be", 0.6568, 0.6789, 0.7353], ["O", 0.6372, 0.4812, 0.8346], ["O", 0.5152, 0.3352, 0.9097], ["Y", 0.7106, 0.5297, 0.9292], ["O", 0.2936, 0.523, 0.7447], ["O", 0.8216, 0.9761, 0.7049], ["O", 0.3965, 0.442, 0.8571], ["O", 0.3363, 0.8248, 0.8553], ["O", 0.6991, 0.8801, 0.9604], ["Y", 0.9034, 0.2693, 0.8169], ["O", 0.9594, 0.4778, 0.8021], ["O", 0.1774, 0.3478, 0.6503], ["O", 0.7878, 0.6738, 0.7222], ["O", 0.3461, 0.0231, 0.8952], ["Be", 0.3474, 0.5192, 0.8785], ["O", 0.0548, 0.684, 0.9141], ["O", 0.4713, 0.9768, 0.9594], ["O", 0.5701, 0.9309, 0.8857], ["Be", 0.7665, 0.7477, 0.7805], ["Y", 0.5332, 0.7447, 0.9293], ["O", 0.3141, 0.1868, 0.6482], ["Y", 0.7678, 0.7856, 0.6797], ["O", 0.7308, 0.0841, 0.7986], ["Be", 0.0822, 0.9091, 0.6684], ["O", 0.3039, 0.6417, 0.648], ["Be", 0.5444, 0.5503, 0.841], ["O", 0.3257, 0.4835, 0.8048], ["Be", 0.9745, 0.595, 0.8885], ["Be", 0.8416, 0.0049, 0.948], ["O", 0.4693, 0.204, 0.8316], ["Be", 0.851, 0.2022, 0.9222], ["Y", 0.3748, 0.558, 0.6991], ["O", 0.344, 0.691, 0.9615], ["Y", 0.5424, 0.2487, 0.7309], ["Y", 0.6017, 0.941, 0.7047], ["O", 0.457, 0.8974, 0.7995], ["O", 0.4918, 0.4644, 0.6519], ["Y", 0.7988, 0.825, 0.8736], ["O", 0.1503, 0.9438, 0.7577], ["O", 0.4656, 0.9433, 0.6466], ["O", 0.1053, 0.287, 0.838], ["O", 0.9878, 0.0139, 0.9589], ["Be", 0.1656, 0.0049, 0.7249], ["O", 0.1815, 0.8262, 0.9596], ["O", 0.5505, 0.1444, 0.7686], ["Y", 0.3598, 0.0972, 0.791], ["O", 0.9329, 0.7925, 0.843], ["Y", 0.4278, 0.0947, 0.6684], ["O", 0.183, 0.1498, 0.7992], ["O", 0.6654, 0.4245, 0.6967], ["O", 0.5861, 0.7124, 0.7105], ["O", 0.665, 0.3372, 0.9583], ["Y", 0.5977, 0.918, 0.8371], ["Be", 0.5892, 0.0267, 0.7783], ["O", 0.1724, 0.3572, 0.9615], ["O", 0.8743, 0.6927, 0.7861], ["Y", 0.4156, 0.6747, 0.7804], ["Y", 0.0323, 0.1526, 0.8843], ["O", 0.9854, 0.9631, 0.6549], ["O", 0.8848, 0.6736, 0.959], ["O", 0.1218, 0.1305, 0.7231], ["O", 0.7768, 0.6146, 0.6527], ["O", 0.5368, 0.5378, 0.9592], ["O", 0.8118, 0.0431, 0.8589], ["O", 0.6178, 0.6718, 0.7673], ["O", 0.8208, 0.483, 0.8908], ["O", 0.1545, 0.4985, 0.6931], ["Y", 0.8652, 0.5739, 0.8289], ["Be", 0.289, 0.2225, 0.7184], ["Y", 0.5278, 0.1588, 0.9313], ["Y", 0.1793, 0.5637, 0.9255], ["O", 0.6167, 0.956, 0.75], ["Be", 0.3421, 0.3309, 0.6622], ["Be", 0.6149, 0.3289, 0.8347], ["O", 0.8271, 0.0422, 0.9139], ["O", 0.3591, 0.5323, 0.9113], ["Be", 0.028, 0.2842, 0.9483], ["O", 0.8531, 0.1818, 0.6523], ["O", 0.1599, 0.0914, 0.8526], ["O", 0.3354, 0.1599, 0.9589]]}, "definitions": "The barrier for holes is the channel's valence edge less the insulator's, and that for electrons is the insulator's conduction edge less the channel's. By our own rule, the glass's valence edge passes over one filled level for every 20 anions, which in oxides usually puts it 0.2 to 0.7 eV under the highest, and with nitrogen can put it further. Its conduction edge passes over up to as many empty levels that are spread over fewer than ten atoms.", "run_times": ["r²SCAN and HSE06 on the channel's crystal (4 atoms): 11 s on 16 vCPUs (Intel Xeon).", "melt, quench and vibrations of the glass with PET-MAD, 6 runs (117 atoms): 1,626 to 2,444 s each on 4 vCPUs (AMD EPYC).", "r²SCAN relaxation of the glass in the DFT code, 6 runs (117 atoms): 111 to 686 s each on 16 vCPUs (AMD EPYC, Intel Xeon).", "levels of the glass in the DFT code, once with HSE06 and twice with dielectric-dependent PBE0, 6 runs (117 atoms): 167 to 436 s each on 16 vCPUs (AMD EPYC, Intel Xeon).", "melt and quench of the insulator on the channel with PET-MAD, 10 runs (303 atoms): 709 to 1,813 s each on 16 vCPUs (AMD EPYC, Intel Xeon).", "r²SCAN relaxation of the stack in the DFT code, 10 runs (393 atoms): 286 to 1,005 s each on 16 vCPUs (AMD EPYC, Intel Xeon)."]}